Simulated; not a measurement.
{"formula": "HfZr14Ta", "space_group": "Amm2", "property": "plasma frequency and Fermi velocity", "method": {"name": "r²SCAN", "program": "The DFT code and BoltzTraP2 26.3.1", "known_error": "In our tests on 28 metals, its plasma frequencies missed the measured ones by 13% in the median and were mostly too high, most of all in the magnets Fe and FeSn, at 1.7 and 2.6 times the measured."}, "notes": ["BoltzTraP2 interpolated the bands from 1767 irreducible k-points. The sums over the Fermi surface are at 300 K, without spin–orbit coupling. The plasma frequency is Drude's, unscreened. All electrons are taken to have one mean free path λ, which isn't calculated. Correlations that make electrons heavier are left out."], "values": {"plasma_frequency_eV": 2.32, "rms_fermi_velocity_1e5_m_per_s": 2.07, "resistivity_times_mean_free_path_1e-16_ohm_m2": 20.5, "lowest_plasma_frequency_eV": 2.02, "highest_plasma_frequency_eV": 2.52, "resistivity_times_mean_free_path_along_best_axis_1e-16_ohm_m2": 17.9, "resistivity_times_mean_free_path_along_worst_axis_1e-16_ohm_m2": 27.5}, "structure": {"cell": {"a": 9.633, "b": 7.942, "c": 9.613}, "sites": [["Hf", "2a", 0, 0, 0], ["Zr", "2b", 0.5, 0, 0.0072], ["Zr", "2b", 0.5, 0, 0.5669], ["Zr", "4c", 0.2289, 0, 0.2304], ["Zr", "4c", 0.2666, 0, 0.7807], ["Zr", "4d", 0, 0.2124, 0.7292], ["Zr", "4e", 0.5, 0.2083, 0.2814], ["Zr", "8f", 0.2424, 0.2152, 0.5043], ["Ta", "2a", 0, 0, 0.443]], "relaxed_in": "r²SCAN", "starting_structure": "a calculated one from the Alexandria database"}, "ground_state": {"method": "r²SCAN", "program": "dft", "energy_above_hull_meV_per_atom": 90, "magnetic_order": "none"}, "notes_on_the_results": {"notes": ["The plasma frequency is 2.52 eV along c, 2.39 along b and 2.02 along a, with a root mean square of 2.32. On their own k-mesh, these sums have 1.10 states per eV and atom at the Fermi level.", "The resistivity times λ is 17.9 × 10⁻¹⁶ Ω m² along c, 18.5 along b and 27.5 along a, with a harmonic mean of 20.5."]}, "run_times": {"this_property": ["r²SCAN single point with band energies, 10 runs (16 atoms, 144 k-points): from 18 s (bands at 42 k-points) to 2.0 min (bands at 884 k-points) on 16 vCPUs (AMD EPYC), summing to 12 min.", "BoltzTraP2, band interpolation and Boltzmann transport, 5 runs (16 atoms, 16 bands): from 3 s (42 irreducible k-points) to 21 s (1,767 irreducible k-points) on 4 vCPUs (Intel Xeon), summing to 38 s.", "Together these used 3.2 vCPU-hours."]}}